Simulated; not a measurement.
{"formula": "MnZnB", "space_group": "Cmcm", "property": "Bader charges", "method": {"name": "r²SCAN, with Bader's analysis of the density", "program": "our DFT code", "known_error": "In our tests on over 100 crystals, our DFT code's and VASP's mean charges of an element differed by 0.01 e in the median, and by about 0.3 e at most, in perchlorates, where our DFT code's match a calculation with all the electrons."}, "notes": ["A Bader charge is not an oxidation state: in a salt it's usually smaller, and in an alloy it also counts how the atoms share the space.", "Our own script averages the atoms' charges, and gives any maximum of the density on a bond between two like atoms of a non-metal or metalloid to those atoms.", "Electrons between the atoms, as in an electride, count as an atom's unless the density has a maximum there.", "The remaining notes are on the crystal's structure and ground state.", "r²SCAN can give a metal moments that are too large, or that the real one lacks, and can choose the wrong order."], "values": {"mean_charges_e": {"Mn": 0.73, "Zn": -0.02, "B": -0.72}, "mean_basin_volumes_Å3": {"Mn": 9.9, "Zn": 13.4, "B": 8.4}}, "structure": {"cell": {"a": 3.038, "b": 13.952, "c": 2.994}, "sites": [["Mn", "4c", 0, 0.0818, 0.25], ["Zn", "4c", 0, 0.3022, 0.25], ["B", "4c", 0, 0.4663, 0.25]], "relaxed_in": "r²SCAN", "starting_structure": "a calculated one from the Alexandria database"}, "ground_state": {"method": "r²SCAN", "program": "our DFT code", "energy_above_hull_meV_per_atom": 93, "magnetic_order": "antiferromagnetic"}, "run_times": {"this_property": ["Our DFT code, r²SCAN single point with Bader charges (12 atoms, 660 k-points, spin-polarised): 59 s on 16 vCPUs (AMD EPYC)."]}}